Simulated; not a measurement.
{"series": "CCHCHO*, on the clean faces of conductors", "what_changes": "the face", "about": "These values are gathered from the members' own records, and the series may have further members that aren't given here. A pair of members is compared in the methods that have both. The methods disagree on it if two put it in opposite orders, each by more than any stated margin, and it's otherwise too close to tell if one is within that margin. Signs are counted likewise. A percentage is null where the mean size is within the margin. Agreement between methods doesn't show that they're right.", "quantities": [{"quantity": "the energy of 3 CH4(g) + H2O(g) → CCHCHO* + 6 H2(g), in eV", "methods_and_checks": ["Plane-wave PAW DFT. rev-vdW-DF2 made the structures and vibrations, from starts that learned potentials proposed, and r²SCAN+rVV10, optB88-vdW and RPBE are single points on those structures. optB88-vdW is close kin to rev-vdW-DF2, so their agreement shows little, and RPBE has no dispersion, so it binds large fragments too weakly. A star marks what is adsorbed. Each fragment is alone in its cell on a clean face, where a film that grows is crowded and rough. Energies are electronic, with no zero-point energy unless they say so. Against 9 binding energies of H, O and small molecules on Ru, Rh and Ir, derived from measurements, the mean absolute error was 0.33 eV (29% of the mean size) in rev-vdW-DF2, 0.49 (43%) in r²SCAN+rVV10, 0.33 (29%) in optB88-vdW and 0.29 (25%) in RPBE. In rev-vdW-DF2, all of them were too strong. RPBE's error is mostly that of NH₃ and two alkanes, which it binds too weakly or not at all. In rev-vdW-DF2, 7 differences between them of over 0.2 eV (0.61 on average) were 25% off, and 100% had the right sign. So rev-vdW-DF2 missed our pass mark (0.2 eV and 25%, with differences under 50% off and 85% right in sign). Trends between faces are barely tested. No measured case had a halogen, a precursor or a large ligand, or was on Mo or a compound."], "members": [{"member": "Co(0001)", "rev-vdW-DF2": 3.54, "r²SCAN+rVV10": 4.28, "optB88-vdW": 3.48, "RPBE": 4.93}, {"member": "Cu(111)", "rev-vdW-DF2": 5.08, "r²SCAN+rVV10": 5.39, "optB88-vdW": 4.98, "RPBE": 6.17}, {"member": "Ir(111)", "rev-vdW-DF2": 3.08, "r²SCAN+rVV10": 3.31, "optB88-vdW": 3.12, "RPBE": 4.43}, {"member": "Pt(111)", "rev-vdW-DF2": 3.64, "r²SCAN+rVV10": 3.81, "optB88-vdW": 3.67, "RPBE": 5.01}, {"member": "Ru(0001)", "rev-vdW-DF2": 2.66, "r²SCAN+rVV10": 2.95, "optB88-vdW": 2.65, "RPBE": 4.0}], "agreement": {"margin": 0.05, "all methods but RPBE": {"on_each_member's_sign": {"agree": 5, "disagree": 0}, "on_each_pair's_order": {"agree": 9, "disagree": 1}}, "all methods": {"on_each_member's_sign": {"agree": 5, "disagree": 0}, "on_each_pair's_order": {"agree": 9, "disagree": 1}}, "r²SCAN+rVV10 against rev-vdW-DF2": {"on_each_member's_sign": {"agree": 5, "disagree": 0}, "on_each_pair's_order": {"agree": 9, "disagree": 1}, "mean_difference": 0.348, "mean_absolute_difference_as_percent_of_the_mean_size": 9.7, "mean_absolute_difference_in_changes_between_members_as_percent_of_their_mean_size": 22.6}, "optB88-vdW against rev-vdW-DF2": {"on_each_member's_sign": {"agree": 5, "disagree": 0}, "on_each_pair's_order": {"agree": 10, "disagree": 0}, "mean_difference": -0.02, "mean_absolute_difference_as_percent_of_the_mean_size": 1.3, "mean_absolute_difference_in_changes_between_members_as_percent_of_their_mean_size": 6.9}, "RPBE against rev-vdW-DF2": {"on_each_member's_sign": {"agree": 5, "disagree": 0}, "on_each_pair's_order": {"agree": 10, "disagree": 0}, "mean_difference": 1.31, "mean_absolute_difference_as_percent_of_the_mean_size": 36.3, "mean_absolute_difference_in_changes_between_members_as_percent_of_their_mean_size": 11.7}}}]}